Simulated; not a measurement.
{"material": "amorphous Sn₅₂In₄₈ oxide", "nominal_atomic_percent": {"In": 17.39, "O": 63.77, "Sn": 18.84}, "how_its_cells_were_made": "The learned potential PET-MAD-S 1.6 cooled 6 melts of about 101 atoms (starting temperature 3300 to 3800 K) at 73 to 230 K/ps, with its pressure corrected to DFT's, to 45% of their starting temperature, and then to 300 K in a few ps. VASP, in r²SCAN+rVV10 without spin, then relaxed each glass's atoms and volume at 0 K. Springs kept the hot anions from pairing. So fast a quench leaves more disorder than a real glass has, and the composition may really crystallise or unmix.", "cell": "Number 2 of 6. One cell's values scatter about the glass's.", "atoms_in_the_cell": {"In": 18, "O": 65, "Sn": 19}, "structure": {"method": "A learned potential's quench, last relaxed in r²SCAN+rVV10 by our DFT code.", "cubic_cell_side_angstrom": 10.989, "positions_angstrom": {"In": [[1.54, 8.33, 5.04], [1.36, 0.51, 6.69], [3.32, 3.26, 6.62], [3.25, 4.11, 0.65], [1.54, 5.31, 3.5], [10.53, 3.4, 6.37], [6.8, 8.09, 6.85], [5.67, 1.85, 2.93], [10.38, 8.51, 1.42], [1.16, 1.57, 0.84], [3.39, 9.04, 7.89], [10.02, 6.42, 5.54], [7.98, 7.61, 10.38], [10.07, 10.47, 9.36], [6.86, 4.73, 5.39], [7.38, 9.83, 1.71], [4.45, 7.32, 2.73], [7.44, 7.25, 3.46]], "O": [[2.52, 7.34, 6.76], [4.3, 2.21, 8.15], [4.83, 10.19, 8.87], [6.02, 5.94, 2.45], [3.28, 9.21, 3.66], [2.74, 5.93, 1.84], [0.39, 6.85, 0.54], [0.38, 7.05, 3.94], [4.94, 3.97, 10.25], [4.97, 9.1, 6.24], [1.98, 3.07, 2.09], [3.02, 0.41, 0.42], [7.15, 0.95, 1.76], [3.34, 5.95, 10.4], [1.38, 9.07, 1.24], [7.92, 7.01, 8.34], [5.99, 0.35, 4.64], [3.25, 6.64, 4.35], [0.51, 1.58, 4.9], [2.0, 7.91, 9.3], [7.45, 3.32, 10.46], [9.77, 8.78, 10.37], [8.64, 5.03, 6.51], [8.42, 7.75, 1.61], [8.42, 8.07, 5.33], [6.87, 9.36, 10.7], [6.1, 8.8, 3.0], [5.01, 7.18, 7.9], [6.09, 6.74, 5.31], [0.18, 5.42, 7.16], [7.86, 9.75, 7.73], [8.94, 2.68, 5.15], [7.01, 1.46, 7.64], [10.84, 4.48, 4.67], [7.98, 3.7, 1.89], [10.36, 3.04, 0.11], [8.45, 0.65, 10.14], [2.5, 3.78, 4.69], [10.42, 10.95, 7.38], [4.87, 4.51, 5.97], [10.83, 8.07, 6.68], [1.26, 2.59, 7.41], [4.99, 3.43, 1.76], [0.86, 4.84, 9.74], [2.34, 2.63, 10.26], [8.71, 0.03, 5.01], [5.65, 1.19, 10.19], [6.31, 6.21, 10.63], [2.49, 9.89, 6.04], [9.69, 3.32, 8.35], [10.69, 4.84, 2.23], [8.98, 5.64, 10.34], [0.01, 9.83, 4.69], [9.47, 10.26, 2.16], [9.82, 1.98, 2.47], [1.27, 0.45, 2.64], [2.31, 10.86, 8.48], [3.22, 1.32, 5.56], [6.47, 2.86, 4.57], [3.89, 8.51, 1.05], [0.32, 0.95, 10.03], [3.84, 0.76, 3.08], [3.25, 5.08, 7.87], [8.39, 5.49, 4.03], [6.53, 4.54, 8.16]], "Sn": [[8.51, 5.07, 8.47], [4.23, 10.48, 5.0], [3.66, 0.85, 9.55], [4.2, 6.38, 6.08], [8.52, 2.05, 0.68], [2.92, 10.14, 1.93], [10.3, 0.38, 3.64], [6.41, 4.63, 0.94], [2.24, 2.0, 3.83], [1.58, 6.21, 8.27], [4.93, 5.69, 9.2], [9.38, 3.82, 3.4], [6.09, 2.75, 9.01], [9.57, 9.55, 6.18], [2.31, 7.43, 0.32], [6.77, 10.71, 9.22], [10.58, 5.08, 0.32], [7.4, 1.41, 5.65], [0.48, 2.85, 9.27]]}}, "density": {"method": "The volume that VASP's r²SCAN+rVV10 gave after the learned potential's quench.", "known_error": "It was 4% from the measured density (root mean square) in 45 oxide glasses and dense films.", "g_per_cm3": 6.71}, "thermal_conductivity": {"method": "Calculated by the harmonic theory of Allen and Feldman, in r²SCAN+rVV10 without spin, by our plane-wave PAW DFT code. That relaxed the cell's atoms again at its volume, to 0.003 eV/Å, and found its force constants by perturbation theory, at 500 eV and Γ. They were interpolated to 4×4×4 wavevectors, with the long-ranged forces of the Born charges. A mode's diffusivity sums its couplings to the others by the heat flux, and we gave that sum's delta function a Gaussian's standard deviation of 1 meV, which is four spacings of the lower half of the modes. The modes have Bose–Einstein statistics, and the structure is frozen at every temperature. Anharmonicity, the long free paths of sound waves, any electrons' heat and a film's interfaces are left out.", "known_error": "It usually reads low, and it failed its check on films. For about 55 bulk oxide glasses at room temperature, it gave a median 0.8 of the measured value, and 0.65 to 1.1 for eight in ten. About a quarter of those were measured as diffusivities, which we multiplied by our own heat capacities. For 19 oxide and nitride films the median was 0.8 too, but that range was 0.5 to 1.6, and it predicted the changes between one laboratory's films no better than assuming none. In–Zn and In–Ga–Zn oxides read 0.45 to 0.75, and no oxide of Hf or Zr could be checked. Other temperatures are nearly unchecked, and the cold values can be much lower still, as Si₃N₄'s was at 100 K.", "cautions": ["Some of these results are doubtful; see the notes after them."], "at_300_k_w_per_m_k": 0.835, "along_x_y_and_z_at_300_k_w_per_m_k": [0.75, 0.894, 0.861], "by_temperature_w_per_m_k": {"100 K": 0.457, "150 K": 0.606, "200 K": 0.711, "250 K": 0.784, "300 K": 0.835, "400 K": 0.897, "500 K": 0.93, "600 K": 0.95}, "notes_on_the_results": {"cautions": ["In this cell, the Bragg reflections are near or over our limit for a glass, so there may be some crystalline order."]}}, "dielectric_response": {"method": "Perturbation theory in r²SCAN+rVV10 by our DFT code, on a shifted 2×2×2 mesh, with the ions' part from the harmonic modes at Γ. One soft mode can dominate that part in a cell.", "known_error": "These weren't themselves checked against measurements. In 356 oxide cells both constants were a median 2% above those of a method in VASP, whose static constant erred by about 25% against measured oxides. That one was 1.6 to 1.8 times too high for five of nine films with much La or Zr, and only 0.4 to 0.6 of the four highest measured constants, those of Nb₂O₅, SrTa₂O₆, LaLuO₃ and a bismuth borate.", "electronic_dielectric_constant": 4.37, "static_dielectric_constant": 14.9, "mean_born_charges_e": {"In": 3.35, "O": -2.11, "Sn": 4.05}}, "notes_on_the_results": {"remarks": ["1 of the 6 melts showed Bragg peaks at first, and ended amorphous only when cooled again, faster."]}, "run_times": ["r²SCAN+rVV10 relaxation, perturbation theory with a field and Allen–Feldman sums in our DFT code (102 atoms): 683 s on 16 vCPUs (AMD EPYC)."]}